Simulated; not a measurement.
{"formula": "MoO3", "space_group": "R3c", "property": "lattice thermal conductivity", "of": {"temperature_K": 300}, "method": {"name": "the phonons' Boltzmann equation with three-phonon, four-phonon and isotope scattering, and wave-like tunnelling between branches, on forces from r²SCAN", "program": "The DFT code, phono3py 4.13 and FourPhonon 1.3, with our own scripts for the force constants", "known_error": "In our test of r²SCAN near 300 K on 44 crystals that are bonded in three dimensions, it lay typically 13% above single crystals' measured values and 50% above polycrystals', and one in ten was off by a factor of 2."}, "notes": ["The conductivity is a mean over directions, for the perfect lattice as it is at 0 K, whether or not that survives to this temperature.", "The force constants were fitted to the forces in 170 randomly displaced supercells, with Born charges found by perturbation theory with r²SCAN.", "The strongest bonds set the cubic forces' share, which says little of a loosely held atom.", "The carriers' medians are weighted by the heat that each mode carries, and that of the free path needn't be the product of the other two. These medians follow whichever modes still carry the heat, so more scattering can raise them.", "Branches are counted from the lowest at each wavevector.", "The phonons' mesh has 1,089 wavevectors, and a listed mode's share of the heat is that of all its equivalent wavevectors together. The modes nearest Γ also stand for the longer waves that the mesh misses, so their shares, and those of the lowest frequencies, depend on the mesh.", "Tunnelling between branches is in the conductivity, and is left out of the shares of the heat and of the medians.", "The grains' walls are taken to scatter every phonon. The values by axis within one grain have the bulk crystal's tunnelling.", "Wavevectors q are in the reciprocal axes of the conventional cell.", "The remaining notes are on the crystal's structure and ground state.", "The gap in r²SCAN is typically 20 to 30% too narrow, by our tests."], "caution": "The crystal's structure or ground state is in some doubt; see the notes after the results.", "structure": {"cell": {"a": 5.266, "c": 13.459}, "sites": [["Mo", "6a", 0, 0, 0], ["O", "18b", 0.0002, 0.4286, 0.2747]], "relaxed_in": "r²SCAN", "starting_structure": "a calculated one from the Alexandria database"}, "values": {"conductivity_W_per_m_K": 5.5, "conductivity_by_axis_W_per_m_K": {"a": 5.5, "b": 5.5, "c": 5.4}, "isotopically_pure_conductivity_W_per_m_K": 5.5, "conductivity_in_100_nm_grains_W_per_m_K": 4.6, "conductivity_by_axis_within_one_100_nm_grain_W_per_m_K": {"a": 4.7, "b": 4.7, "c": 4.5}, "frequency_below_which_heat_is_carried_in_100_nm_grains_cm-1": {"50%": 98, "90%": 321}, "percent_of_heat_by_the_lowest_three_branches_in_100_nm_grains": 63, "lattice_thermal_diffusivity_mm2_per_s": 2.5, "isochoric_heat_capacity_MJ_per_m3_K": 2.23, "heat_carriers": {"median_free_path_nm": 10, "median_speed_km_per_s": 3.0, "median_lifetime_ps": 3.2, "percent_of_heat_capacity_that_carries_half_the_heat": 4.4}, "frequency_below_which_heat_is_carried_cm-1": {"50%": 89, "90%": 288}, "percent_of_heat_by_frequency_cm-1": {"0 to 50": 19, "50 to 100": 39, "100 to 150": 20, "150 to 200": 7, "200 to 250": 3, "250 to 300": 2, "300 to 350": 3, "350 to 400": 2, "over 400": 5}, "percent_of_heat_by_branch": {"1": 20, "2": 27, "3": 21, "4": 5, "5": 10, "6": 2, "7 to 24": 14}, "modes_that_carry_the_most_heat": [{"branch": 3, "at": "q = (1/11, 0, 0)", "equivalent_wavevectors": 6, "frequency_cm-1": 33, "speed_km_per_s": 5.7, "lifetime_ps": 16, "percent_of_heat": 3.5}, {"branch": 1, "at": "q = (1/11, 0, 0)", "equivalent_wavevectors": 6, "frequency_cm-1": 18, "speed_km_per_s": 3.2, "lifetime_ps": 31, "percent_of_heat": 2.1}, {"branch": 3, "at": "q = (0, 0, 1/3)", "equivalent_wavevectors": 2, "frequency_cm-1": 52, "speed_km_per_s": 6.0, "lifetime_ps": 18, "percent_of_heat": 2.0}, {"branch": 3, "at": "q = (1/11, 0, 1/3)", "equivalent_wavevectors": 6, "frequency_cm-1": 57, "speed_km_per_s": 5.5, "lifetime_ps": 8.0, "percent_of_heat": 1.7}, {"branch": 2, "at": "q = (1/11, 1/11, 1/3)", "equivalent_wavevectors": 12, "frequency_cm-1": 47, "speed_km_per_s": 3.5, "lifetime_ps": 12, "percent_of_heat": 1.6}, {"branch": 1, "at": "q = (0, 1/11, 1/3)", "equivalent_wavevectors": 6, "frequency_cm-1": 32, "speed_km_per_s": 3.1, "lifetime_ps": 22, "percent_of_heat": 1.5}, {"branch": 2, "at": "q = (1/11, 0, 0)", "equivalent_wavevectors": 6, "frequency_cm-1": 20, "speed_km_per_s": 3.6, "lifetime_ps": 18, "percent_of_heat": 1.5}, {"branch": 2, "at": "q = (1/11, 0, 1/3)", "equivalent_wavevectors": 6, "frequency_cm-1": 32, "speed_km_per_s": 3.2, "lifetime_ps": 19, "percent_of_heat": 1.4}], "heat_capacity_weighted_anharmonic_linewidth_percent_of_frequency": 2.3, "cubic_forces_at_classical_thermal_displacements_percent_of_harmonic": 14, "four_phonon_percent_of_heat_carrying_phonons_scattering": 10, "tunnelling_percent_of_conductivity": 5}, "ground_state": {"method": "r²SCAN", "program": "dft", "energy_above_hull_meV_per_atom": 14, "magnetic_order": "none"}, "notes_on_the_results": {"notes": ["The conductivity would be 11% higher without four-phonon scattering, and 5% lower in the relaxation-time approximation.", "Our own correction for the longest sound waves, which phono3py's mesh samples poorly, gives 7% of the conductivity.", "Tunnelling isn't calculated again for the mean values without four-phonon scattering, with one isotope of each element and in grains, but is held at 0.30 W/(m K).", "By the fitted force constants, the lowest optical mode at Γ is 73 cm⁻¹, with 88% of its kinetic energy on O and 12% on Mo; and the lowest mode of the waves that double the cell, at q = (0, 1/2, 1), is 76 cm⁻¹, with 59% of its kinetic energy on Mo and 41% on O.", "A separate calculation of its harmonic spectrum, by frozen waves, found no imaginary mode at its own wavevectors.", "The remaining notes are on the crystal's structure and ground state.", "The crystal's relaxation began in space group Cc with 8 atoms in the primitive cell, and ended within 0.03 Å of the higher symmetry of space group R3c.", "The crystal lies 14 meV per atom above another structure of this formula, one from the Materials Project in space group P2_1/c."]}, "run_times": {"this_property": ["Drawing of randomly displaced supercells: 2 s on 4 vCPUs (Intel Xeon).", "r²SCAN single point, 174 runs: from 7 s (24 atoms, 12 k-points) to 24 s (40 atoms, 9 k-points) on 4 vCPUs (AMD EPYC), summing to 40 min.", "r²SCAN DFPT permittivity and Born charges with their ground state (8 atoms, 5×5×5 k-mesh, further k-points of its own for the field's response): 9 s on 16 vCPUs (AMD EPYC).", "phono3py and FourPhonon, phonon Boltzmann transport with three-phonon scattering and randomly sampled four-phonon processes, after a fit of force constants to given forces (8 atoms, 1,089 three-phonon q-points): 3.1 min on 16 vCPUs (AMD EPYC).", "Together these used 3.5 vCPU-hours."]}}